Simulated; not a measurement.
{"material": "HfRh3", "structure_type": "space group Pm-3m", "space_group": "Pm-3m (221)", "method": "Plane-wave PAW DFT, on a perfect, fully ordered crystal. r²SCAN, PBEsol and RPBE each relaxed it at 0 K within its space group, and searched its primitive cell for a lower electronic or magnetic state. Each keeps its own lattice. The main method is r²SCAN, whose lattice and moments any further method takes, with no such search. Spin–orbit coupling is left out unless it's named. The linearised Boltzmann equation was solved with harmonic phonons and their couplings from density-functional perturbation theory. It leaves out thermal expansion, anharmonicity, defects, and scattering by other electrons or by spins. A mean resistivity is that of the mean conductivity. A mean free path is the Fermi surface's ρλ over the resistivity, unless it's weighted by the current.", "lab_check": "This method missed its lab check. At room temperature the main method differed from the measured phonon-limited resistivities of 10 compounds by a factor of 1.6 on average (7 too low). Studies of one compound can differ by 70%. It differed from 16 less certain values, most of which include defects' resistance, by a factor of 1.9 on average (15 too low).", "conventional_cell_by_method": {"r²SCAN": {"a_A": 3.9162}, "PBEsol": {"a_A": 3.8951}, "RPBE": {"a_A": 3.9724}}, "primitive_cell_in_r²SCAN": {"vectors_A": [[3.9162, 0.0, 0.0], [0.0, 3.9162, 0.0], [0.0, 0.0, 3.9162]], "fractional_sites": [["Hf", 0.0, 0.0, 0.0], ["Rh", 0.0, 0.5, 0.5], ["Rh", 0.5, 0.0, 0.5], ["Rh", 0.5, 0.5, 0.0]]}, "by_method": {"r²SCAN": {"resistivity_uohm_cm": {"295 K": 11.1, "373 K": 14.3, "673 K": 26.2}, "at_295_K": {"mean_free_path_nm": 6.66, "current_weighted_mean_free_path_nm": 8.09}, "on_the_0_K_Fermi_surface": {"electron_phonon_coupling": 0.375, "transport_coupling": 0.372, "log_mean_phonon_meV": 17.7, "squared_plasma_energy_eV2": 37.9}}, "PBEsol": {"resistivity_uohm_cm": {"295 K": 11.1, "373 K": 14.2, "673 K": 25.9}, "at_295_K": {"mean_free_path_nm": 6.41, "current_weighted_mean_free_path_nm": 7.87}, "on_the_0_K_Fermi_surface": {"electron_phonon_coupling": 0.378, "transport_coupling": 0.38, "log_mean_phonon_meV": 18.3, "squared_plasma_energy_eV2": 37.1}}, "RPBE": {"resistivity_uohm_cm": {"295 K": 13.4, "373 K": 17.0, "673 K": 30.6}, "at_295_K": {"mean_free_path_nm": 5.56, "current_weighted_mean_free_path_nm": 6.89}, "on_the_0_K_Fermi_surface": {"electron_phonon_coupling": 0.415, "transport_coupling": 0.417, "log_mean_phonon_meV": 16.6, "squared_plasma_energy_eV2": 33.5}}, "r²SCAN with spin–orbit coupling": {"resistivity_uohm_cm": {"295 K": 11.7, "373 K": 15.0, "673 K": 27.4}, "at_295_K": {"mean_free_path_nm": 6.41, "current_weighted_mean_free_path_nm": 7.82}, "on_the_0_K_Fermi_surface": {"electron_phonon_coupling": 0.379, "transport_coupling": 0.375, "log_mean_phonon_meV": 17.7, "squared_plasma_energy_eV2": 36.7}}}, "mean_resistivity_at_295_K": {"range_across_methods_as_percent_of_their_mean": 19.0, "over_copper's_in_the_same_functional": {"r²SCAN": 6.71, "PBEsol": 6.83, "RPBE": 7.17, "r²SCAN with spin–orbit coupling": 7.04}}, "convergence_in_r²SCAN_at_295_K": {"meshes": {"electrons": [16, 16, 16], "phonons": [4, 4, 4], "scattering": [16, 16, 16]}, "compared_with": "only a scattering mesh of half the divisions", "largest_change_of_the_resistivity_along_an_axis_percent": 0.1}, "run_times": ["r²SCAN relaxation of the crystal, with a search for lower electronic states, in the DFT code (4 atoms): 25 s on 32 vCPUs (AMD EPYC).", "PBEsol relaxation of the crystal, with a search for lower electronic states, in the DFT code (4 atoms): 40 s on 32 vCPUs (Intel Xeon).", "RPBE relaxation of the crystal, with a search for lower electronic states, in the DFT code (4 atoms): 40 s on 32 vCPUs (Intel Xeon).", "r²SCAN phonons and phonon-limited resistivity, in the DFT code, 2 runs (4 atoms): 349 to 782 s each on 32 vCPUs (AMD EPYC, Intel Xeon).", "PBEsol phonons and phonon-limited resistivity, in the DFT code, 2 runs (4 atoms): 576 to 753 s each on 32 vCPUs (AMD EPYC 9755, Intel Xeon).", "RPBE phonons and phonon-limited resistivity, in the DFT code, 2 runs (4 atoms): 583 to 988 s each on 32 vCPUs (AMD EPYC 9755, Intel Xeon).", "r²SCAN with spin–orbit coupling phonons and phonon-limited resistivity, in the DFT code, 2 runs (4 atoms): 2,613 to 2,793 s each on 32 vCPUs (AMD EPYC 9755, Intel Xeon)."]}